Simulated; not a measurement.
{"formula": "Cu2CdGeTe2Se2", "space_group": "C2", "property": "point defect", "of": {"defect": "In on Cd's site"}, "method": {"name": "DD-RSH-CAM supercell at one k-point, with the atoms held where r²SCAN+rVV10 left them after a search in PBEsol, and corrected for its size", "program": "VASP 6.6.1, with our DFT code for the band gap and the permittivities, and pydefect 0.10.1 for the correction", "known_error": "Seventeen donors' levels were 0.19 eV from measured ones on average, but the six deeper than 0.1 eV were 0.4 off and the worst 1.7."}, "notes": ["Those differ slightly, which adds to the error of any difference between the runs, and can by itself fail a check.", "A shallow level's depth isn't the hybrid's own, since the model takes its mass and permittivity from the study in r²SCAN.", "The remaining notes are on the crystal's structure and ground state.", "The ground state's two gaps alone don't show whether spin–orbit coupling has inverted the bands.", "r²SCAN+rVV10 puts Cu's and Ag's filled d levels too high, so such a compound's gap is typically 0.6 to 1.1 eV too narrow, and can close."], "caution": "Some of these results are doubtful; see the notes after them.", "values": {"host_band_gap_eV": 1.06, "stable_charges": [1, 0], "transition_levels": [{"charges": "+1/0", "above_valence_band_eV": 1.06, "below_conduction_band_eV": 0.0, "kind": "shallow donor"}]}, "structure": {"cell": {"a": 12.835, "b": 5.953, "c": 5.943, "beta": 116.65}, "sites": [["Cu", "4c", 0.2498, 0, 0.2764], ["Cd", "2a", 0, 0.4912, 0], ["Ge", "2b", 0, 0.0285, 0.5], ["Te", "4c", 0.1401, 0.7749, 0.8708], ["Se", "4c", 0.1336, 0.2421, 0.3976]], "relaxed_in": "r²SCAN+rVV10", "starting_structure": "a calculated one from the Open Quantum Materials Database"}, "ground_state": {"method": "r²SCAN+rVV10", "program": "our DFT code", "energy_above_hull_meV_per_atom": 21, "magnetic_order": "none"}, "notes_on_the_results": {"notes": ["Charges from +1 to −1 were calculated, in a supercell of 48 atoms whose images lie 11.0 Å apart. There, at one mean-value k-point, away from Γ, VASP relaxed ten defect structures with PBEsol, and then, with r²SCAN+rVV10, the best at each charge that the defect held. A relaxation stops, often at its first step in the second functional, once it is predicted to gain under 4 meV more in the first or 8 meV in the second, and that gain is counted. One that runs out of steps may have up to 50 meV left. The size correction (after Kumagai and Oba) uses a static permittivity of 12.5 to 13.6 by axis, from our DFT code's perturbation theory with r²SCAN. That functional gives this crystal a direct gap of only 0.20 eV, so the permittivity is a rough one, from a coarse k-mesh that avoids the points of high symmetry.", "VASP then ran DD-RSH-CAM on two of the defect's structures and on the perfect cell, with the atoms held. Those are the states that were stable in r²SCAN or might become so, and the hybrid hasn't tested any other charge. The valence-band top is the perfect cell's highest level, moved by r²SCAN's step from its k-point to the true top, and the gap of 1.1 eV is DD-RSH-CAM's by our DFT code. These values leave out spin–orbit coupling, which narrows the ground state's gap by 0.07 eV. DD-RSH-CAM's share of exact exchange falls from 100% at short range to 7% at long range, which is the inverse of the crystal's electronic permittivity, and is half way between at 0.4 Å. In our tests DD-RSH-CAM gives Cu₂O its measured gap, but makes those of CuCl, CuBr and CuI 0.5 to 0.8 eV too wide.", "As the Fermi level rises through the gap, the defect's charge goes from +1 to 0. (+1/0) is shallow: no deeper state of its electron was found, and a hydrogen-like model with a calculated band mass of 0.09 free-electron masses binds it by under 0.01 eV. No negative state was found to be stable in the gap.", "Counting from the valence-band top, the study from r²SCAN+rVV10's energies, in HSE06's gap of 0.8 eV, has (+1/0) shallow, under 0.01 eV from the conduction-band bottom by a hydrogen-like model.", "At a charge of +1, it has 2 Se at 2.64 Å and 2 Te at 2.79 Å, where Cd had 2 Se at 2.66 Å and 2 Te at 2.81 Å.", "At a charge of −1 the extra electrons spread widely from each of the search's usual starting structures that settled in PBEsol, whose conduction band lies too low. So four distorted starting structures were relaxed again at a k-point where that band lies 0.06 eV higher. The lowest structure that kept those electrons localised wasn't the best at that charge back at the usual k-point. A DX centre isn't ruled out.", "With so narrow a gap in r²SCAN the bands are far from parabolic, so the band mass is rough, and so is a shallow level's depth. Only the nearest neighbours are listed, so longer bonds may be left out."]}, "run_times": {"this_property": ["Our DFT code, r²SCAN DFPT permittivity and Born charges with their ground state (8 atoms, 200 k-points, 9×9×9 k-mesh for the density and further k-points of its own for the field's response): 2.4 min on 16 vCPUs (AMD EPYC).", "Our DFT code, RPA@r²SCAN dielectric matrix at one q-point with its ground state (8 atoms, 4 k-points, 847 empty bands, 150 eV screening cutoff): 24 s on 16 vCPUs (AMD EPYC).", "Our DFT code, DD-RSH-CAM single point (8 atoms, 75 k-points): 2.6 min on 16 vCPUs (AMD EPYC).", "Our DFT code, DD-RSH-CAM's screened stand-in single point with band energies (8 atoms, 75 k-points, bands at 1 k-point): 2.3 min on 16 vCPUs (AMD EPYC).", "Our DFT code, r²SCAN single point, 2 runs (8 atoms): 12 s (48 k-points) and 20 s (200 k-points) on 4 vCPUs (AMD EPYC).", "Our DFT code, r²SCAN single point with band energies (8 atoms, 135 k-points, bands at 179 k-points): 12 s on 16 vCPUs (Intel Xeon).", "Our DFT code, r²SCAN single point with band energies (8 atoms, 135 k-points, bands at 5 k-points): 14 s on 4 vCPUs (AMD EPYC).", "Our DFT code, HSE06 single point with band energies, 2 runs (8 atoms, 75 k-points): 2.1 min (bands at 1 k-point) and 2.5 min (bands at 5 k-points) on 16 vCPUs (AMD EPYC).", "Our DFT code, HSE06 single point (8 atoms, 75 k-points): 99 s on 16 vCPUs (AMD EPYC).", "Our DFT code, r²SCAN single point with band energies (8 atoms, 5×5×5 k-mesh, bands at 4 k-points): 20 s on 4 vCPUs (AMD EPYC).", "Our DFT code, r²SCAN DFPT permittivity and Born charges with their ground state (8 atoms, 42 k-points): 3.2 min on 16 vCPUs (AMD EPYC).", "Our DFT code, r²SCAN DFPT Γ-point phonons with their ground state (8 atoms, 42 k-points): 15 min on 16 vCPUs (AMD EPYC).", "pydefect, finite-size charge corrections, 12 runs: 1 to 3 s each on 4 vCPUs (AMD EPYC), summing to 31 s.", "Its runs, timed or not, include those on the perfect crystal, and the semilocal search for the defect's structures."]}}